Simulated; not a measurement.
{"formula": "GaSiAsTe", "space_group": "P3m1", "property": "electronic permittivity and Born charges", "method": {"name": "HSE06 perturbation theory, with the ions held, on the structure from r²SCAN+rVV10", "program": "dft", "known_error": "In our tests of HSE06 on 19 crystals without moments, the electronic permittivity was typically 2% from the measured one, and at worst 35% too low."}, "notes": ["The indices and the reflectance, at normal incidence, hold well below the gap and above the vibrations, and the polarisability is by Clausius and Mossotti's relation. A single permittivity is a mean over directions, and the single index and the reflectance follow from the mean electronic permittivity. The principal indices are listed lowest first, and the birefringence is their spread.", "Tensors have x along a and y in the plane of a and b, and a Born tensor is that of the atom at its site's listed position, with a row for each direction of the field.", "The structure's stability wasn't tested in HSE06.", "The values leave out spin–orbit coupling."], "caution": "Some of these results are doubtful; see the notes after them.", "structure": {"cell": {"a": 3.864, "c": 8.142}, "sites": [["Ga", "1a", 0, 0, 0], ["Si", "1a", 0, 0, 0.2915], ["As", "1b", "1/3", "2/3", 0.417], ["Te", "1c", "2/3", "1/3", 0.8356]], "relaxed_in": "r²SCAN+rVV10", "starting_structure": "a calculated one from the Alexandria database"}, "values": {"electronic_permittivity": 9.26, "refractive_index": 3.04, "principal_refractive_indices": [2.71, 3.195, 3.195], "birefringence": 0.485, "reflectance_below_the_gap": 0.255, "electronic_polarisability_Å3_per_formula_unit": 18.4, "electronic_permittivity_tensor": [[10.2, 0, 0], [0, 10.2, 0], [0, 0, 7.35]], "born_charges_e": [{"site": "Ga", "mean": 1.7, "tensor": [[2.1, 0, 0], [0, 2.1, 0], [0, 0, 0.9]]}, {"site": "Si", "mean": 0.93, "tensor": [[1.3, 0, 0], [0, 1.3, 0], [0, 0, 0.18]]}, {"site": "As", "mean": -1.04, "tensor": [[-1.39, 0, 0], [0, -1.39, 0], [0, 0, -0.33]]}, {"site": "Te", "mean": -1.59, "tensor": [[-2.01, 0, 0], [0, -2.01, 0], [0, 0, -0.74]]}]}, "ground_state": {"method": "r²SCAN+rVV10", "program": "dft", "energy_above_hull_meV_per_atom": 93, "magnetic_order": "none"}, "notes_on_the_results": {"notes": ["Those differ slightly, which adds to the error of any difference between the runs, and can by itself fail a check.", "The field's first k-mesh was too coarse, so HSE06's response is from a finer one.", "Where the gap without exact exchange is narrow or closed, as it is here, HSE06's electronic permittivity can be far off.", "The remaining notes are on the crystal's structure and ground state.", "In r²SCAN+rVV10, a gap as narrow as this crystal's is often half the real one, or less."]}, "run_times": {"this_property": ["HSE06 single point (4 atoms, 72 k-points): 16 s on 16 vCPUs (Intel Xeon).", "HSE06 DFPT permittivity and Born charges with their ground state (4 atoms, 72 k-points): 1.8 min on 16 vCPUs (Intel Xeon).", "HSE06 DFPT permittivity and Born charges with their ground state (4 atoms, 405 k-points, further k-points of its own for the field's response): 3.0 min on 32 vCPUs (AMD EPYC).", "Together these used 2.1 vCPU-hours."]}}